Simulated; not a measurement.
{"formula": "K2DySbTe4", "space_group": "P2/m", "property": "electric field gradients and quadrupole couplings", "method": {"name": "r²SCAN+rVV10", "program": "our DFT code", "known_error": "In our tests on 74 crystals, 83 quadrupole couplings of various elements lay typically 10% from the measured ones, and within 25% four times in five, though small ones can be far off."}, "notes": ["The gradients are for atoms at rest. Vzz is the tensor's principal value of largest size. A coupling is the size of eQVzz/h, for the isotope's tabulated quadrupole moment Q (Stone, IAEA, INDC(NDS)-0833, 2021). A site's number counts its element's sites in the structure's order.", "Spin–orbit coupling is left out, which can move the gradients at and beside Sb and Te. In our tests it moved some heavy elements' by next to nothing, and Bi's in Bi₂Se₃ by over half.", "Any hyperfine field from the 4f moments of Dy is left out.", "The remaining notes are on the crystal's structure and ground state.", "Dy is calculated as trivalent, with its 4f electrons held in the core, so their moment and levels are left out. Its PAW file is pslibrary's, regenerated with an added f projector that was set by agreement with VASP.", "The gap in r²SCAN+rVV10 is typically 20 to 30% too narrow, by our tests.", "With spin–orbit coupling a gap in r²SCAN+rVV10 is usually too narrow, so it needn't be nearer the real one than the gap without.", "The ground state's values with spin–orbit coupling are our DFT code's without it, plus the changes that VASP finds in r²SCAN, since our DFT code can't add it with our PAW files that hold 4f electrons in the core."], "caution": "Some of these results are doubtful; see the notes after them.", "structure": {"cell": {"a": 7.772, "b": 4.449, "c": 8.487, "beta": 107.46}, "sites": [["K", "1a", 0, 0, 0], ["K", "1e", 0.5, 0.5, 0], ["Dy", "1f", 0, 0.5, 0.5], ["Sb", "1g", 0.5, 0, 0.5], ["Te", "2m", 0.237, 0, 0.7095], ["Te", "2n", 0.2632, 0.5, 0.2908]], "relaxed_in": "r²SCAN+rVV10", "starting_structure": "a calculated one from the Alexandria database"}, "values": {"sites": {"K1": {"Vzz_1e21_V_per_m2": -0.9, "asymmetry": 0.2, "isotope": "39K", "quadrupole_coupling_size_MHz": 1.32, "highest_NQR_line_MHz": 0.662}, "K2": {"Vzz_1e21_V_per_m2": -0.98, "asymmetry": 0.04, "isotope": "39K", "quadrupole_coupling_size_MHz": 1.44, "highest_NQR_line_MHz": 0.718}, "Dy": {"Vzz_1e21_V_per_m2": null}, "Sb": {"Vzz_1e21_V_per_m2": 2.3, "asymmetry": 0.59, "Vzz_axis": "at 37° to its shortest bond (to Te)", "isotope": "121Sb", "quadrupole_coupling_size_MHz": 30.3, "highest_NQR_line_MHz": 8.57}, "Te1": {"Vzz_1e21_V_per_m2": 23.8, "asymmetry": 0.02}, "Te2": {"Vzz_1e21_V_per_m2": -24.4, "asymmetry": 0.18}}}, "ground_state": {"method": "r²SCAN+rVV10", "program": "our DFT code", "energy_above_hull_meV_per_atom": 3, "magnetic_order_without_4f_moments": "none"}, "notes_on_the_results": {"notes": ["In 10²¹ V/m², Vzz comes out as −2.0 (asymmetry 0.85) at Dy. That isn't given as a value, since the 4f electrons are frozen as a round shell, which leaves out their own gradient.", "By Löwdin's projections, Sb's p orbital along the axis of Vzz holds 0.83 electrons, and the two across it 0.87 each on average. These counts move charge from anions to cations, so they compare only between sites with like neighbours, and to about 0.03 electron. In our tests an imbalance of under 0.2 electron followed the gradient poorly.", "Where the asymmetry is near 1, Vzz's sign and axis say little.", "The remaining notes are on the crystal's structure and ground state.", "The ground state's band edges weren't searched for again with spin–orbit coupling, so its gap with that may be too wide."]}, "run_times": {"this_property": ["Our DFT code, r²SCAN+rVV10 single point with electric field gradients (8 atoms, 140 k-points): 43 s on 4 vCPUs (Intel Xeon).", "Our DFT code, r²SCAN+rVV10 single point (8 atoms, 140 k-points): 59 s on 4 vCPUs (Intel Xeon).", "Together these used 6.8 vCPU-minutes."]}}